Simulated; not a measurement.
{"material": "amorphous Ti₀.₇Al₀.₃O₁.₈₅ on SiGe₃", "family": "amorphous insulators on silicon, germanium and other cubic channels", "design": {"channel": "SiGe3", "host": "Ti", "guest": "Al", "share": 0.3, "nitrogen": 0}, "what": "one cell of amorphous Ti₀.₇Al₀.₃O₁.₈₅", "formula": "Al12Ti28O74", "method": "Quenched from the melt with the learned potential PET-MAD, which also gave the vibrations, and relaxed with its cell in r²SCAN (our DFT code). The gap with vibrations is from one snapshot, so its difference from the gap at rest is noisy. A gap is at Γ. It passes over one filled level for every 20 anions, and up to as many empty ones that are spread over fewer than ten atoms. Our DFT code is version 0.2.0, and VASP is version 6.6.1, in our patched build r10. PET-MAD gives forces in two ways, as the gradient of its energy and by a quicker direct prediction, which needn't agree with it. This cell was quenched with the gradient, and the glasses in the method's own check against measurements with the direct forces. The optical permittivity is from r²SCAN in VASP.", "check_against_measurements": {"summary": "This method failed its check, against internal photoemission from one group on 12 channels and photoemission from seven groups on silicon. Between channels, a change in the insulator's conduction edge over the channel's valence edge was 0.68 eV off (root mean square), where 0.5 was allowed and predicting no change gives 0.70. A change of insulator was 0.69 eV off for electrons, against 0.64, and 0.87 for holes, against 0.92. Without silica, both were about twice as far off as predicting no change. Against internal photoemission, the conduction edges of insulators other than silica lay 0.5 eV too low on silicon, on average, and 0.5 eV too high on germanium. Barriers for holes were 0.7 eV too high on average, and Al₂O₃'s and HfO₂'s on silicon 0.9 to 2.3 eV too high. Nine of the alloy channels weren't compared, SiGe among them. The channel's gap, which the barrier for electrons subtracts, is unchecked, as are the density, the permittivity and the bonds.", "properties": {}}, "caveats": ["By our own rule, a cell is partly crystallised if its cations' strongest Bragg peak is over half a perfect crystal's. Glassy ones have 0.15 to 0.4 of it, and some lie between.", "The hybrid's gaps of these glasses can miss those of real films by about 2 eV either way. Silica's is 9.9 eV against a measured 8.9 (Afanas'ev and Stesmans, 2000)."], "quench_ps": 14.1, "partly_crystallised": false, "density_g_cm3": 3.024, "optical_permittivity_zz": 3.693, "gap_ev": {"r2scan": 3.415, "hse06": 4.612, "dielectric_dependent_pbe0": 5.582, "dielectric_dependent_pbe0_with_vibrations": 5.175}, "cations": {"Al": {"anions_around": 4.333, "median_bond_angstrom": 1.784}, "Ti": {"anions_around": 5.143, "median_bond_angstrom": 1.889}}, "largest_force_left_ev_angstrom": 0.05, "structure_from_learned_potential": {"lattice_angstrom": [[11.679, 0.0, 0.0], [0.0, 11.679, 0.0], [0.0, 0.0, 11.679]], "sites_fractional": [["O", 0.1468, 0.0201, 0.7524], ["O", 0.392, 0.3008, 0.7857], ["O", 0.0876, 0.5243, 0.0016], ["Ti", 0.7315, 0.5361, 0.0672], ["O", 0.3528, 0.6105, 0.6946], ["Ti", 0.4234, 0.1969, 0.9013], ["Ti", 0.4867, 0.1406, 0.5179], ["O", 0.9052, 0.9448, 0.9178], ["Ti", 0.8234, 0.1401, 0.4516], ["O", 0.9847, 0.1171, 0.4597], ["O", 0.8314, 0.5653, 0.1898], ["O", 0.3707, 0.9482, 0.9551], ["O", 0.8059, 0.9199, 0.1008], ["O", 0.1419, 0.2013, 0.6195], ["O", 0.4223, 0.23, 0.1933], ["Ti", 0.8203, 0.7732, 0.1283], ["Al", 0.2762, 0.9131, 0.0747], ["Ti", 0.2079, 0.8018, 0.4955], ["O", 0.9065, 0.7687, 0.2778], ["Ti", 0.0593, 0.4284, 0.1497], ["O", 0.3635, 0.0811, 0.7828], ["Al", 0.2101, 0.5633, 0.6299], ["Al", 0.1631, 0.2453, 0.9773], ["Ti", 0.1336, 0.6603, 0.0718], ["O", 0.5684, 0.8658, 0.3992], ["O", 0.3713, 0.2309, 0.5591], ["O", 0.7531, 0.5489, 0.6803], ["O", 0.7606, 0.0237, 0.7938], ["Ti", 0.8116, 0.6221, 0.3388], ["O", 0.0361, 0.1665, 0.0012], ["O", 0.6407, 0.3796, 0.568], ["O", 0.7951, 0.7924, 0.7126], ["Al", 0.2611, 0.969, 0.8403], ["O", 0.1603, 0.7174, 0.6176], ["O", 0.2825, 0.8298, 0.7689], ["O", 0.5054, 0.3229, 0.988], ["Ti", 0.401, 0.4637, 0.7677], ["O", 0.7521, 0.6822, 0.0163], ["Al", 0.6758, 0.4213, 0.7089], ["O", 0.5907, 0.5128, 0.1366], ["O", 0.2737, 0.4215, 0.6572], ["Al", 0.711, 0.1523, 0.7207], ["O", 0.1324, 0.5727, 0.7639], ["O", 0.3668, 0.7917, 0.5528], ["O", 0.1118, 0.7321, 0.3848], ["Ti", 0.2682, 0.2668, 0.6732], ["Ti", 0.0545, 0.1058, 0.3218], ["Al", 0.5629, 0.5421, 0.2845], ["Al", 0.3402, 0.6337, 0.9647], ["O", 0.1983, 0.8003, 0.1594], ["O", 0.4558, 0.6425, 0.2935], ["O", 0.2063, 0.7043, 0.9313], ["Ti", 0.9167, 0.2063, 0.0824], ["O", 0.7959, 0.2858, 0.3935], ["Ti", 0.8881, 0.9049, 0.7565], ["Ti", 0.0584, 0.8066, 0.2565], ["O", 0.1648, 0.938, 0.9687], ["O", 0.5478, 0.4743, 0.7708], ["O", 0.3174, 0.827, 0.3536], ["O", 0.1752, 0.5326, 0.4874], ["O", 0.1911, 0.1768, 0.3226], ["O", 0.6854, 0.5334, 0.3745], ["O", 0.2995, 0.6163, 0.11], ["O", 0.4121, 0.0575, 0.3855], ["Ti", 0.422, 0.7554, 0.6981], ["Al", 0.16, 0.4741, 0.8749], ["O", 0.3165, 0.4991, 0.9004], ["O", 0.7612, 0.736, 0.4721], ["O", 0.4538, 0.9857, 0.5771], ["O", 0.2899, 0.0212, 0.1743], ["O", 0.1569, 0.3275, 0.8508], ["Ti", 0.757, 0.0017, 0.9601], ["O", 0.5748, 0.1388, 0.9009], ["Al", 0.1555, 0.7323, 0.7777], ["O", 0.0662, 0.4081, 0.3059], ["Ti", 0.7181, 0.6867, 0.6284], ["O", 0.2957, 0.175, 0.9789], ["O", 0.9502, 0.9773, 0.641], ["Ti", 0.0759, 0.5464, 0.375], ["O", 0.5971, 0.1988, 0.4311], ["O", 0.7744, 0.9959, 0.3934], ["O", 0.065, 0.9528, 0.2866], ["O", 0.5042, 0.8833, 0.7845], ["O", 0.5727, 0.1276, 0.6648], ["Ti", 0.4933, 0.8511, 0.9467], ["O", 0.1653, 0.3354, 0.0997], ["O", 0.7842, 0.1553, 0.9973], ["Ti", 0.3291, 0.1297, 0.2659], ["O", 0.927, 0.5666, 0.4206], ["Ti", 0.6573, 0.3493, 0.4227], ["O", 0.7054, 0.7541, 0.2459], ["O", 0.9428, 0.1522, 0.2264], ["O", 0.0276, 0.8086, 0.813], ["O", 0.0021, 0.7731, 0.0701], ["O", 0.4585, 0.7013, 0.9062], ["Ti", 0.4292, 0.9035, 0.4415], ["Ti", 0.7199, 0.8528, 0.3722], ["Ti", 0.0912, 0.0493, 0.6176], ["Al", 0.4863, 0.0181, 0.7222], ["O", 0.7935, 0.1554, 0.5956], ["Al", 0.032, 0.8714, 0.9524], ["O", 0.534, 0.3947, 0.3122], ["O", 0.1718, 0.9472, 0.5218], ["O", 0.4167, 0.8197, 0.1116], ["O", 0.6285, 0.9147, 0.9778], ["O", 0.5675, 0.7121, 0.6489], ["O", 0.7092, 0.2902, 0.7867], ["Ti", 0.3554, 0.7307, 0.2201], ["Ti", 0.5281, 0.3355, 0.155], ["O", 0.7283, 0.4232, 0.9619], ["O", 0.9277, 0.3587, 0.0985], ["Ti", 0.6603, 0.2756, 0.958], ["O", 0.0867, 0.598, 0.2112], ["O", 0.661, 0.2743, 0.1277]]}, "structure_after_r2scan": {"lattice_angstrom": [[11.532, 0.03, -0.018], [0.03, 11.562, 0.133], [-0.018, 0.133, 11.731]], "sites_fractional": [["O", 0.1354, 0.0173, 0.7506], ["O", 0.3995, 0.2943, 0.7878], ["O", 0.0801, 0.5263, 0.0079], ["Ti", 0.7372, 0.5359, 0.069], ["O", 0.3495, 0.6059, 0.6961], ["Ti", 0.4285, 0.1908, 0.9071], ["Ti", 0.5, 0.1403, 0.506], ["O", 0.9007, 0.9483, 0.9167], ["Ti", 0.818, 0.1499, 0.4474], ["O", 0.9852, 0.1184, 0.4654], ["O", 0.8328, 0.556, 0.1951], ["O", 0.3733, 0.9583, 0.9469], ["O", 0.8006, 0.9332, 0.1015], ["O", 0.1586, 0.1944, 0.6125], ["O", 0.4212, 0.2342, 0.1895], ["Ti", 0.8174, 0.7839, 0.1274], ["Al", 0.2789, 0.9187, 0.0687], ["Ti", 0.2057, 0.7991, 0.4981], ["O", 0.9055, 0.7687, 0.2744], ["Ti", 0.0611, 0.4278, 0.1569], ["O", 0.3555, 0.0861, 0.7693], ["Al", 0.2073, 0.5564, 0.6351], ["Al", 0.1613, 0.2437, 0.9952], ["Ti", 0.1299, 0.6617, 0.0728], ["O", 0.5679, 0.8659, 0.3974], ["O", 0.3891, 0.2399, 0.5438], ["O", 0.7554, 0.546, 0.6745], ["O", 0.7585, 0.0258, 0.7892], ["Ti", 0.8134, 0.6228, 0.3374], ["O", 0.0447, 0.1532, 0.0399], ["O", 0.6328, 0.3782, 0.5687], ["O", 0.7902, 0.7895, 0.7156], ["Al", 0.2565, 0.9694, 0.8337], ["O", 0.1556, 0.7149, 0.6197], ["O", 0.2785, 0.8289, 0.7678], ["O", 0.5098, 0.3213, 0.9857], ["Ti", 0.3975, 0.4596, 0.7741], ["O", 0.7566, 0.6838, 0.0196], ["Al", 0.6716, 0.4224, 0.7063], ["O", 0.5918, 0.5125, 0.1351], ["O", 0.2723, 0.4123, 0.6658], ["Al", 0.7127, 0.1551, 0.7146], ["O", 0.1276, 0.5692, 0.7675], ["O", 0.3653, 0.7924, 0.5523], ["O", 0.1101, 0.7332, 0.386], ["Ti", 0.2889, 0.2528, 0.6632], ["Ti", 0.048, 0.1084, 0.3261], ["Al", 0.5621, 0.54, 0.2819], ["Al", 0.3375, 0.6299, 0.9646], ["O", 0.1979, 0.8044, 0.1569], ["O", 0.4543, 0.6414, 0.2906], ["O", 0.2028, 0.7025, 0.9316], ["Ti", 0.9131, 0.2014, 0.0969], ["O", 0.807, 0.3056, 0.4003], ["Ti", 0.8843, 0.9039, 0.7561], ["Ti", 0.0604, 0.8092, 0.256], ["O", 0.1651, 0.9394, 0.9643], ["O", 0.5465, 0.4762, 0.7735], ["O", 0.3171, 0.8268, 0.3498], ["O", 0.1807, 0.5319, 0.4908], ["O", 0.1877, 0.1775, 0.3201], ["O", 0.6827, 0.5359, 0.3756], ["O", 0.2988, 0.6168, 0.1099], ["O", 0.4195, 0.0625, 0.3769], ["Ti", 0.4208, 0.7518, 0.6989], ["Al", 0.1503, 0.471, 0.8826], ["O", 0.3106, 0.4939, 0.9052], ["O", 0.7634, 0.7375, 0.4713], ["O", 0.4514, 0.9899, 0.5687], ["O", 0.2934, 0.0223, 0.1711], ["O", 0.1349, 0.3254, 0.873], ["Ti", 0.7494, 0.008, 0.9536], ["O", 0.5836, 0.1301, 0.9119], ["Al", 0.1509, 0.7299, 0.7782], ["O", 0.0648, 0.4068, 0.3129], ["Ti", 0.7189, 0.687, 0.6255], ["O", 0.2978, 0.1767, 0.9819], ["O", 0.9444, 0.9699, 0.6348], ["Ti", 0.0784, 0.5459, 0.3787], ["O", 0.6244, 0.1914, 0.4279], ["O", 0.7764, 0.9978, 0.3947], ["O", 0.0616, 0.9562, 0.2857], ["O", 0.5011, 0.8842, 0.7775], ["O", 0.5738, 0.1265, 0.6605], ["Ti", 0.4916, 0.8495, 0.9388], ["O", 0.1733, 0.3374, 0.1134], ["O", 0.7935, 0.1613, 0.9907], ["Ti", 0.3266, 0.1328, 0.2616], ["O", 0.9288, 0.5691, 0.4239], ["Ti", 0.6628, 0.3575, 0.4241], ["O", 0.7044, 0.7565, 0.2446], ["O", 0.9195, 0.1558, 0.2479], ["O", 0.0228, 0.8075, 0.8156], ["O", 0.9994, 0.7774, 0.0709], ["O", 0.4536, 0.699, 0.8996], ["Ti", 0.4266, 0.9046, 0.4356], ["Ti", 0.722, 0.8559, 0.3708], ["Ti", 0.0862, 0.0477, 0.6122], ["Al", 0.4799, 0.019, 0.7121], ["O", 0.7986, 0.1621, 0.5932], ["Al", 0.0295, 0.8748, 0.9507], ["O", 0.5379, 0.3903, 0.3105], ["O", 0.1708, 0.9473, 0.5202], ["O", 0.4153, 0.8204, 0.1027], ["O", 0.6324, 0.9004, 0.9689], ["O", 0.5657, 0.71, 0.6461], ["O", 0.7071, 0.2902, 0.7854], ["Ti", 0.3544, 0.7322, 0.2159], ["Ti", 0.5338, 0.3352, 0.1525], ["O", 0.735, 0.4239, 0.9629], ["O", 0.9314, 0.3544, 0.1028], ["Ti", 0.6681, 0.2768, 0.9566], ["O", 0.0908, 0.599, 0.2155], ["O", 0.6664, 0.2685, 0.1289]]}, "run_times": ["r²SCAN and HSE06 on the channel's crystal in our DFT code (8 atoms): 227 s on 16 vCPUs (AMD EPYC).", "melt and quench of the insulator on the channel with PET-MAD, 10 runs (235 atoms): 754 to 1,261 s each on 16 vCPUs (Intel Xeon).", "r²SCAN relaxation of the stack in our DFT code, 10 runs (235 atoms): 223 to 607 s each on 16 vCPUs (Intel Xeon).", "melt, quench and vibrations of the glass with PET-MAD, on its energy's gradient, 6 runs (114 atoms): 4,438 to 4,756 s each on 4 vCPUs (AMD EPYC).", "r²SCAN relaxation of the glass in our DFT code, 6 runs (114 atoms): 216 to 550 s each on 16 vCPUs (AMD EPYC, Intel Xeon).", "levels of the glass in our DFT code, once with HSE06 and twice with dielectric-dependent PBE0, 6 runs (114 atoms): 362 to 529 s each on 16 vCPUs (AMD EPYC, Intel Xeon)."]}